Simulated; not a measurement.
{"formula": "AgHg2InTe4", "space_group": "I-42m", "property": "Seebeck coefficient against doping and temperature", "of": {"carriers": "electrons"}, "method": {"name": "Boltzmann equation at a constant relaxation time, on r²SCAN's bands with spin–orbit coupling and without rVV10", "program": "The DFT code and BoltzTraP2 26.3.1", "known_error": "In our tests on six undoped semimetals at 300 K, it had the wrong sign in four, and missed the measured coefficients by 9 to 177 μV/K. In later tests with the DFT code on ScAs and WSi₂, whose bands overlap by over 1 eV, it had the right signs, and missed their small coefficients by up to 7 μV/K. In our tests on 18 doped crystals with gaps under 1 eV in r²SCAN, it missed 76 measured coefficients by 24 μV/K in the median, and nine in ten by under 100."}, "notes": ["BoltzTraP2 interpolated the bands from 134 k-points that symmetry leaves distinct, and misses further points near the edges by about 2 meV.", "The undoped values hang on the gap, and the coefficient above all on the assumption that electrons and holes have the same relaxation time.", "Each mass is that of one parabolic band with as many electrons and the same conductivity or Seebeck coefficient. Those are of the electrons alone, and count the undoped crystal's own among them.", "The values without an axis are for grains of all orientations side by side.", "While one sign of carrier conducts, the coefficient depends on how the relaxation time changes with energy, and not on its length. The second set of values has scattering in proportion to the density of states, which in doped crystals missed measurements by more, nearly always falling short, and sometimes had the wrong sign.", "Doping only moves the Fermi level in the static crystal's bands, which is crude at 10²¹ per cm³. Phonon drag and polarons are left out, and whether the crystal can be so doped or so heated isn't calculated.", "The remaining notes are on the crystal's structure and ground state.", "r²SCAN+rVV10 puts Cu's and Ag's filled d levels too high, so such a compound's gap is typically 0.6 to 1.1 eV too narrow, and can close."], "caution": "Some of these results are doubtful; see the notes after them.", "values": {"net_doping_per_cm3": [1e+18, 1e+19, 1e+20, 1e+21], "seebeck_coefficient_microvolt_per_K": {"300 K": [-84, -42, null, null], "600 K": [-74, -81, null, null], "900 K": [-64, -94, null, null]}, "seebeck_coefficient_with_scattering_by_density_of_states_microvolt_per_K": {"300 K": [-31, 0, null, null], "600 K": [-38, -7, null, null], "900 K": [-36, -17, null, null]}, "seebeck_coefficient_by_axis_microvolt_per_K": {"a": {"300 K": [-86, -42, null, null], "600 K": [-76, -81, null, null], "900 K": [-65, -95, null, null]}, "c": {"300 K": [-81, -41, null, null], "600 K": [-72, -79, null, null], "900 K": [-61, -91, null, null]}}, "conductivity_over_relaxation_time_1e18_per_ohm_m_s": {"300 K": [0.64, 2.9, null, null], "600 K": [1.3, 2.8, null, null], "900 K": [2.2, 3.0, null, null]}, "conductivity_over_relaxation_time_by_axis_1e18_per_ohm_m_s": {"a": {"300 K": [0.62, 2.9, null, null], "600 K": [1.3, 2.7, null, null], "900 K": [2.2, 3.0, null, null]}, "c": {"300 K": [0.67, 2.9, null, null], "600 K": [1.3, 2.8, null, null], "900 K": [2.3, 3.1, null, null]}}, "undoped_seebeck_coefficient_microvolt_per_K": {"300 K": -72, "600 K": -64, "900 K": -58}, "undoped_seebeck_coefficient_with_scattering_by_density_of_states_microvolt_per_K": {"300 K": -55, "600 K": -43, "900 K": -38}, "undoped_seebeck_coefficient_by_axis_microvolt_per_K": {"a": {"300 K": -73, "600 K": -65, "900 K": -59}, "c": {"300 K": -70, "600 K": -62, "900 K": -54}}, "undoped_conductivity_over_relaxation_time_1e18_per_ohm_m_s": {"300 K": 0.43, "600 K": 1.2, "900 K": 2.2}, "undoped_conductivity_over_relaxation_time_by_axis_1e18_per_ohm_m_s": {"a": {"300 K": 0.42, "600 K": 1.2, "900 K": 2.2}, "c": {"300 K": 0.46, "600 K": 1.2, "900 K": 2.2}}, "undoped_carriers_of_each_sign_per_cm3": {"300 K": 6.7e+17, "600 K": 2.8e+18, "900 K": 6.9e+18}, "fermi_level_above_the_conduction_band_bottom_eV": {"300 K": [0.1, 0.28, null, null], "600 K": [0.14, 0.26, null, null], "900 K": [0.19, 0.26, null, null]}, "conductivity_mass_in_electron_masses": {"300 K": [0.054, 0.098, null, null], "600 K": [0.078, 0.1, null, null], "900 K": [0.11, 0.12, null, null]}, "seebeck_mass_in_electron_masses": {"300 K": [0.039, 0.065, null, null], "600 K": [0.053, 0.069, null, null], "900 K": [0.071, 0.081, null, null]}, "highest_power_factor_over_relaxation_time_1e10_W_per_m_K2_s": {"300 K": 0.53, "600 K": 2.3, "900 K": 6.2}, "doping_at_that_power_factor_per_cm3": {"300 K": 3e+18, "600 K": 5e+19, "900 K": 6e+19}, "seebeck_coefficient_at_that_power_factor_microvolt_per_K": {"300 K": -69, "600 K": -54, "900 K": -87}, "gap_of_these_bands_eV": 0.01}, "structure": {"cell": {"a": 6.5, "c": 12.903}, "sites": [["Ag", "2a", 0, 0, 0], ["Hg", "4d", 0, 0.5, 0.25], ["In", "2b", 0, 0, 0.5], ["Te", "8i", 0.2475, 0.2475, 0.1223]], "relaxed_in": "r²SCAN+rVV10", "starting_structure": "a calculated one, made by putting other elements into a structure from the Materials Project or the Crystallography Open Database and relaxing it with the learned potential PET-OMat"}, "ground_state": {"method": "r²SCAN+rVV10", "program": "dft", "energy_above_hull_meV_per_atom": 1, "magnetic_order": "none"}, "notes_on_the_results": {"notes": ["The undoped crystal's own electrons and holes change the coefficient by 10 μV/K or more up to 10¹⁸ per cm³ at 300 K, up to 10¹⁸ at 600 K and up to 10¹⁹ at 900 K, and the second set's often at heavier doping and lower temperature too. Those values hang on the gap, and on giving electrons and holes the same relaxation time. r²SCAN usually makes a gap too narrow. HSE06 gives these bands a gap of 0.25 eV.", "The bands have next to no gap or overlap, against a gap of 0.08 eV without spin–orbit coupling. A narrow gap or an overlap can change much with the method, and these results with it.", "Within 0.3 eV of their bottom, the conduction bands have minima at Γ (one valley).", "A null Seebeck coefficient at one doping is where the Fermi level would lie over 0.5 eV beyond the gap, which wasn't calculated.", "The highest power factor is sought among the dopings of 10¹⁷ to 10²¹ per cm³ that give the coefficient the carriers' own sign, and leave the Fermi level within 0.5 eV of the gap. At 600 and 900 K it is still rising at one of those limits. At 300, 600 and 900 K its coefficient is under 100 μV/K in size, so the carriers' own conduction of heat would leave a poor thermoelectric."]}, "run_times": {"this_property": ["r²SCAN single point, 2 runs (8 atoms): 7 s (32 k-points) and 47 s (392 k-points) on 4 vCPUs.", "r²SCAN single point with band energies (8 atoms, 200 k-points, bands at 90 k-points): 15 s on 16 vCPUs (AMD EPYC).", "r²SCAN single point with band energies, 2 runs (8 atoms, 200 k-points, bands at 3 k-points): 22 s each on 4 vCPUs (AMD EPYC).", "r²SCAN+SOC single point with band energies, 4 runs (8 atoms, 200 k-points): from 30 s (bands at 8 k-points) to 55 s (bands at 64 k-points) on 16 vCPUs (AMD EPYC), summing to 2.7 min.", "BoltzTraP2, band interpolation and Boltzmann transport (8 atoms, 8 bands, 134 irreducible k-points): 4 s on 4 vCPUs (AMD EPYC).", "BoltzTraP2, band interpolation and search for valleys (8 atoms, 8 bands, 134 irreducible k-points): 5 s on 4 vCPUs (AMD EPYC).", "Together these used 55 vCPU-minutes."]}}